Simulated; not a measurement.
{"formula": "Ba7Ag2Au2", "space_group": "Imm2", "property": "magnetic ground state among collinear orders", "method": {"name": "r²SCAN", "program": "dft", "known_error": "On metals with no moment on V to Ni or in an f shell in our tests, it told rightly whether a magnet has a net moment or is an antiferromagnet in 4 of 7, gave moments to 7 of 18 that have no magnetic order, and made weak magnets' moments several times too large. Its competing phases and elements may have used any of our builds. Put on one zero, their energies agreed within 0.13 meV per atom in nine of ten, but about one magnetic run in fifty ended in another state."}, "notes": ["The moments are spins alone, and a site's is that within a sphere whose radius is about 0.4 of its atom's shortest bond.", "A label such as Ba1 counts that element's sites, in the structure's order.", "The values leave out spin–orbit coupling."], "caution": "Some of these results are doubtful; see the notes after them.", "structure": {"cell": {"a": 4.525, "b": 18.337, "c": 11.184}, "sites": [["Ba", "2a", 0, 0, 0], ["Ba", "4d", 0, 0.1138, 0.3808], ["Ba", "4d", 0, 0.3043, 0.5811], ["Ba", "4d", 0, 0.3719, 0.2321], ["Ag", "2a", 0, 0, 0.6384], ["Ag", "2b", 0, 0.5, 0.7231], ["Au", "4d", 0, 0.2433, 0.8711]], "relaxed_in": "r²SCAN", "starting_structure": "a calculated one from the Alexandria database"}, "values": {"magnetic_order": "antiferromagnetic", "kind_of_order_is_decided_in_this_method": false, "net_moment_μB_per_formula_unit": 0.0, "site_moments_μB": {"Ba1": [0.08, -0.08], "Ba2": [0.07, -0.07], "Au": [0.04, -0.04]}, "list_of_orders": [{"order": "the ground state's order", "energy_meV_per_magnetic_atom": -13.5}, {"order": "parallel spins", "energy_meV_per_magnetic_atom": -13.4}, {"order": "no moments", "energy_meV_per_magnetic_atom": 0}]}, "ground_state": {"method": "r²SCAN", "program": "dft", "energy_above_hull_meV_per_atom": 42}, "notes_on_the_results": {"notes": ["By their coarse meshes of k-points, the list's energies can be several meV off.", "The magnetic order is undecided, since the lowest states are too close to rank with confidence. The values are for one of them. Spins are parallel out to 4.53 Å, and opposed in all of the Ba1–Ba2 pairs at 4.74 Å and in none of the Ba2–Ba2 pairs at 6.16 Å. The spins form alternating (010) layers, 2.1 to 5.0 Å apart. Only some starts reach its moments, and DFT often gives such a metal moments that the real one lacks, so this one's may not be real.", "This is the lowest state found from eight collinear starts. The list's distances and energies, per magnetic atom, are from rougher runs with fewer k-points, on the structure relaxed from parallel spins. With the two compared states relaxed and with the full k-points, this state lies 1.5 meV per magnetic atom below parallel spins. The atoms that count as magnetic here are 3/7 of the Ba."]}}